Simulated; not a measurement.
{"formula": "TaNb4Zn", "space_group": "P4/mmm", "property": "electric field gradients and quadrupole couplings", "method": {"name": "r²SCAN", "program": "dft", "known_error": "In our tests on 74 crystals, 83 quadrupole couplings of various elements lay typically 10% from the measured ones, and within 25% four times in five, though small ones can be far off."}, "notes": ["The gradients are for atoms at rest. Vzz is the tensor's principal value of largest size. A coupling is the size of eQVzz/h, for the isotope's tabulated quadrupole moment Q (Stone, IAEA, INDC(NDS)-0833, 2021). A site's number counts its element's sites in the structure's order.", "Spin–orbit coupling is left out, which can move the gradients at and beside Ta. In our tests it moved some heavy elements' by next to nothing, and Bi's in Bi₂Se₃ by over half."], "caution": "Some of these results are doubtful; see the notes after them.", "values": {"sites": {"Ta": {"Vzz_1e21_V_per_m2": 1.94, "asymmetry": 0.0, "isotope": "181Ta", "quadrupole_coupling_size_MHz": 149, "highest_NQR_line_MHz": 31.8}, "Nb1": {"Vzz_1e21_V_per_m2": 5.08, "asymmetry": 0.0, "Vzz_axis": "along c (towards a neighbouring Nb)", "isotope": "93Nb", "quadrupole_coupling_size_MHz": 39.3, "highest_NQR_line_MHz": 6.55}, "Nb2": {"Vzz_1e21_V_per_m2": 1.41, "asymmetry": 0.0, "Vzz_axis": "along c (towards a neighbouring Zn)", "isotope": "93Nb", "quadrupole_coupling_size_MHz": 10.9, "highest_NQR_line_MHz": 1.81}, "Zn": {"Vzz_1e21_V_per_m2": -1.17, "asymmetry": 0.0, "isotope": "67Zn", "quadrupole_coupling_size_MHz": 3.44, "highest_NQR_line_MHz": 1.03}}}, "structure": {"cell": {"a": 3.361, "c": 9.198}, "sites": [["Ta", "1a", 0, 0, 0], ["Nb", "2g", 0, 0, 0.3425], ["Nb", "2h", 0.5, 0.5, 0.1763], ["Zn", "1d", 0.5, 0.5, 0.5]], "relaxed_in": "r²SCAN", "starting_structure": "a calculated one from the Alexandria database"}, "ground_state": {"method": "r²SCAN", "program": "dft", "energy_above_hull_meV_per_atom": 36, "magnetic_order": "none"}, "notes_on_the_results": {"notes": ["By Löwdin's projections, Nb1's d orbitals hold 4.55 electrons, and dxy + dx²−y² − (dxz + dyz)/2 − dz² is −0.01, with z along the axis of Vzz; Nb2's d orbitals hold 4.42 electrons, and dxy + dx²−y² − (dxz + dyz)/2 − dz² is −0.01, with z along the axis of Vzz. These counts move charge from anions to cations, so they compare only between sites with like neighbours, and to about 0.03 electron. A positive imbalance makes Vzz more positive, but uneven p orbitals, which aren't counted, often outweigh it.", "At Ta and Zn, a coarser mesh of k-points may change the gradient by up to a quarter, or by 0.04 × 10²¹ V/m² where it is small."]}, "run_times": {"this_property": ["r²SCAN single point with electric field gradients (6 atoms, 3,888 k-points): 14 s on 16 vCPUs (AMD EPYC).", "r²SCAN single point with electric field gradients (6 atoms, 1,800 k-points): 22 s on 4 vCPUs (AMD EPYC).", "r²SCAN single point (6 atoms, 864 k-points): 14 s on 4 vCPUs (AMD EPYC).", "Together these used 6.1 vCPU-minutes."]}}